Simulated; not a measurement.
{"formula": "CaNiTa2N4", "space_group": "Cmcm", "property": "relaxed structure and formation energy", "method": {"name": "r²SCAN", "program": "dft", "known_error": "On compounds other than oxides and halides in our tests, it missed measured formation enthalpies by 0.06 eV per atom and volumes by 1.6% on average. Its competing phases and elements may have used any of our builds. Put on one zero, their energies agreed within 0.13 meV per atom in nine of ten, but about one magnetic run in fifty ended in another state."}, "notes": ["A learned potential took the relaxation's first steps, and DFT finished it. No distortion of lower symmetry was looked for, except any that an order of spins or orbitals brings, so the crystal may be unstable against one.", "The values with spin–orbit coupling rest on a further run, with no atom moved. All the others leave it out.", "The hull is built from a list of measured and predicted phases of these elements, in the same method. Most of those were relaxed by a learned potential and then loosely by DFT, which in a few left the potential's cell as it was.", "In our tests the cohesive energies of 22 transition metals missed by 0.4 eV per atom on average, and a compound carries its elements' errors in proportion.", "A label such as N1 counts that element's sites, in the structure's order.", "Our list of phases has no other structure of this formula, so none was compared."], "caution": "Some of these results are doubtful; see the notes after them.", "structure": {"cell": {"a": 3.127, "b": 10.517, "c": 10.811}, "sites": [["Ca", "4c", 0, 0.1089, 0.25], ["Ni", "4c", 0, 0.8387, 0.25], ["Ta", "8f", 0, 0.3686, 0.0615], ["N", "4a", 0, 0, 0], ["N", "4c", 0, 0.4453, 0.25], ["N", "8f", 0, 0.2678, 0.6051]], "relaxed_in": "r²SCAN", "before_relaxation": {"source": "a calculated one from the Alexandria database", "space_group": "Cmcm", "cell": {"a": 3.144, "b": 10.584, "c": 10.876}, "sites": [["Ca", "4c", 0, 0.1079, 0.25], ["Ni", "4c", 0, 0.838, 0.25], ["Ta", "8f", 0, 0.369, 0.0589], ["N", "4a", 0, 0, 0], ["N", "4c", 0, 0.4447, 0.25], ["N", "8f", 0, 0.2693, 0.6059]]}}, "values": {"formation_energy_eV_per_atom": -1.101, "energy_above_hull_meV_per_atom": 119, "cohesive_energy_eV_per_atom": 6.33, "band_gap_eV": 0.0, "states_at_fermi_level_per_eV_per_atom": 0.25, "unenhanced_sommerfeld_coefficient_mJ_per_K2_per_mol_of_atoms": 0.58, "density_g_per_cm3": 9.65, "volume_Å3_per_atom": 11.11, "magnetic_order": "none", "formation_energy_with_spin_orbit_eV_per_atom": -1.095, "band_gap_with_spin_orbit_eV": 0.0, "states_at_fermi_level_with_spin_orbit_per_eV_per_atom": 0.25, "dimensions_of_bonding": 3, "is_polar": false, "nearest_neighbours_Å": {"Ni–N": 1.92, "Ta–N": 2.09, "Ca–N": 2.32}, "neighbours": {"Ca": "8 N (2 at 2.32, 4 at 2.57 and 2 at 2.94 Å) and 3 Ni (1 at 2.84 and 2 at 2.88 Å)", "Ni": "4 N (2 at 1.92 and 2 at 1.93 Å) and 4 Ta at 2.59 Å [NiN₄ tetrahedron]", "Ta": "6 N (1 at 2.09, 2 at 2.17 and 3 at 2.19 Å), 2 Ni at 2.59 Å and 5 Ta (1 at 3.07, 2 at 3.13 and 2 at 3.23 Å) [TaN₆ octahedron, angles 82 to 93°]", "N1": "4 Ta at 2.19 Å and 2 Ca at 2.94 Å", "N2": "2 Ni at 1.92 Å (109° apart), 2 Ta at 2.19 Å and 2 Ca at 2.32 Å", "N3": "1 Ni at 1.93 Å, 3 Ta (1 at 2.09 and 2 at 2.17 Å) and 2 Ca at 2.57 Å"}, "shortest_distances_of_other_pairs_Å": {"Ca–Ca": 3.13, "Ni–Ni": 3.13, "Ca–Ta": 3.41}, "lowest_mixture_of_other_formulas": [{"formula": "CaTa2N4", "space_group": "Cmcm", "share_of_atoms": 0.875, "formation_energy_eV_per_atom": -1.394, "structure_is_from": "OQMD"}, {"formula": "Ni", "share_of_atoms": 0.125}], "energy_above_that_mixture_meV_per_atom": 119}, "notes_on_the_results": {"notes": ["The states at the Fermi level are averaged over about 0.1 eV. Its bands overlap so little that this average may be what gives it most of them, so they and the Sommerfeld coefficient are only rough.", "Through its 8 N, Ca shares faces with 2 Ca, edges with 3 Ni and 10 Ta, and corners with 2 Ca, 2 Ni and 4 Ta. Through its 4 N, Ni shares edges with 3 Ca and 4 Ta, and corners with 2 Ca, 2 Ni (Ni–N–Ni 109°) and 2 Ta. Through its 6 N, Ta shares edges with 5 Ca, 2 Ni and 5 Ta, and corners with 2 Ca, 1 Ni and 3 Ta (Ta–N–Ta 137 to 180°).", "The formation energy is relative to fcc Ca, ferromagnetic fcc Ni, bcc Ta and N₂ molecules.", "No lower state came from starting with parallel or opposed spins.", "It has no gap, as the valence and conduction bands overlap, by at least 0.20 eV.", "With spin–orbit coupling it has no gap, as the valence and conduction bands overlap by at least 0.15 eV. Without it there is none, as they overlap by at least 0.20 eV. The two overlaps come from different k-points, so a change in them needn't all be the coupling's."]}, "run_times": {"relaxation_and_ground_state": ["The learned potential PET-OMat, first guess at the structure, which DFT may not use (16 atoms): 7 s on 4 vCPUs (AMD EPYC).", "r²SCAN single point, 2 runs (16 atoms): 37 s (80 k-points, spin-polarised) and 43 s (192 k-points, light settings) on 4 vCPUs (Intel Xeon).", "r²SCAN single point, 9 runs: from 6 s (16 atoms, 192 k-points, spin-polarised, light settings) to 57 s (32 atoms, 96 k-points, spin-polarised, light settings) on 16 vCPUs, summing to 3.1 min.", "r²SCAN relaxation (16 atoms, 240 k-points, 8 steps): 11 s on 16 vCPUs (AMD EPYC).", "r²SCAN single point with band energies, 4 runs (16 atoms, 324 k-points): from 7 s (bands at 30 k-points) to 17 s (bands at 739 k-points) on 16 vCPUs, summing to 55 s.", "r²SCAN single point with density of states (16 atoms, 96 k-points, 768-point k-mesh for the density of states): 18 s on 16 vCPUs (Intel Xeon).", "r²SCAN+SOC single point with density of states (16 atoms, 96 k-points, 768-point k-mesh for the density of states): 57 s on 16 vCPUs (Intel Xeon).", "r²SCAN+SOC single point with band energies (16 atoms, 96 k-points, bands at 14 k-points): 8 s on 16 vCPUs (AMD EPYC).", "Together these used 95 vCPU-minutes."]}}